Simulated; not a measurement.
{"material": "amorphous Ta₅₈Y₃₄Zr₈ oxide", "family": "amorphous high-κ oxides", "design": {"base": "Ta", "second": "Zr", "second_percent": 8, "third": "Y", "third_percent": 34, "fourth": null, "fourth_percent": 0, "nitrogen": 0}, "nominal_atomic_percent": {"O": 67.95, "Ta": 18.59, "Y": 10.9, "Zr": 2.56}, "method": "One cell of this glass, which learned potentials quenched from the melt and DFT then relaxed. One cell's values scatter about the glass's. Springs kept the hot anions from pairing. So fast a quench leaves more disorder than a real glass has, and the composition may really crystallise or unmix. VASP then calculated the cells in r²SCAN+rVV10 at one k-point, without spin. A cell counts as relaxed if no force is over 0.15 eV/Å. A learned potential proposes how the ions follow a strain or a field, and directions in which it slides are pinned. That can leave one cell's modulus a fifth too high. The moduli are Voigt's averages, an upper bound. Neighbours are counted within 1.32 times the cation's usual distance to its three nearest anions, and their means are over the cations. The mean bond length averages each kind of bond's median. The formation energy is from the elements' crystals and molecules, whose runs had their own cutoff and k-meshes, with no correction. The electrons' responses are plain r²SCAN's. The spectrum is of independent electrons on a finer mesh, with the empty bands raised by HSE06's shift. Tauc's line is fitted where α is 30,000 to 200,000 per cm, and no gap is given where it ends well below the cells' lowest transitions. The index is at 633 nm, from ε∞ in a finite field, with that spectrum's dispersion.", "check_against_measurements": {"summary": "Against measurements on dense films and bulk glasses of oxides and oxynitrides, this method's mean error, and its root-mean-square error in a change, were: density 1% low and 5% (45 cases); Young's modulus 18% low and 21% (29 cases); index 1% high and 3% (34 cases); dielectric constant κ 3% low and 37% (76 cases); Tauc gap 13% low and 23% (31 cases, and 1 with no value). Over amorphous materials of all sorts, they were 1% high and 2% for 50 bond lengths, and 1% high and 13% for 53 coordination numbers. No formation energy or thermal conductivity was compared.", "properties": {"density": {"bar": "met", "least_change_taken_as_resolved": "12%"}, "Young's modulus": {"bar": "missed, with an error in a change of 21% (23% among films), against a bar of 11% and 64% for predicting no change", "least_change_taken_as_resolved": "26%"}, "refractive index": {"bar": "missed, with an error in a change of 4.1% among films, against a bar of 3.5% and 19% for predicting no change", "least_change_taken_as_resolved": "7%"}, "dielectric constant κ": {"bar": "missed, with an error in a change of 37% (45% among films), against a bar of 15% and 90% for predicting no change", "least_change_taken_as_resolved": "57%"}, "Tauc gap": {"bar": "missed, with an error in a change of 23%, against a bar of 9% and 39% for predicting no change", "least_change_taken_as_resolved": "26%"}, "mean bond length": {"bar": "missed, with an error in a change of 2.7% among films, against a bar of 2% and 22% for predicting no change", "least_change_taken_as_resolved": "4%"}, "mean coordination number": {"bar": "missed, with an error in a change of 13% (15% among films), against a bar of 10% and 69% for predicting no change", "least_change_taken_as_resolved": "17%"}}}, "atoms_in_the_cell": {"O": 68, "Ta": 19, "Y": 11, "Zr": 2}, "density_g_per_cm3": 6.955, "mean_coordination": 6.219, "mean_bond_length_angstrom": 2.109, "formation_energy_ev_per_atom": -3.352, "static_dielectric_constant": 17.066, "refractive_index": 2.05, "tauc_gap_ev": 4.873, "electronic_dielectric_constant": 4.056, "hse06_gap_between_levels_at_gamma_ev": 4.768, "failures": ["It gave no elastic constants. They came out unstable, which this method's noise can cause."], "structure_from_the_learned_potential": {"cubic_cell_side_angstrom": 11.118, "positions_angstrom": {"O": [[7.825, 0.08, 8.736], [1.884, 8.087, 3.603], [4.44, 1.307, 10.023], [2.649, 11.059, 3.643], [6.8, 9.731, 6.544], [10.581, 6.398, 2.975], [10.408, 2.921, 6.277], [0.824, 7.538, 8.965], [5.198, 3.73, 2.431], [1.26, 6.599, 5.689], [3.085, 10.935, 8.513], [7.734, 5.294, 10.248], [10.106, 8.747, 1.343], [4.818, 3.349, 5.348], [7.769, 7.602, 3.677], [4.693, 8.605, 1.677], [9.931, 5.46, 5.743], [8.052, 4.738, 7.424], [3.092, 2.645, 3.28], [6.423, 6.149, 1.598], [6.99, 1.884, 3.737], [5.666, 10.148, 9.996], [2.989, 8.09, 7.325], [5.698, 1.075, 7.456], [4.946, 6.968, 10.393], [7.42, 9.326, 1.17], [8.469, 7.78, 6.68], [0.812, 1.25, 1.822], [3.144, 10.919, 0.761], [0.983, 9.87, 2.157], [7.29, 0.992, 10.891], [2.097, 3.995, 5.513], [8.007, 8.706, 9.28], [3.647, 5.388, 8.248], [4.945, 0.676, 4.964], [9.38, 10.578, 10.656], [1.286, 0.774, 6.889], [5.665, 7.37, 7.676], [5.689, 3.342, 9.584], [11.072, 0.526, 4.66], [2.683, 2.722, 0.705], [4.005, 6.135, 5.653], [3.368, 2.889, 7.647], [1.74, 9.482, 5.752], [7.309, 5.117, 4.756], [10.395, 9.28, 7.534], [10.253, 5.749, 8.789], [4.113, 4.851, 0.371], [8.979, 11.065, 6.255], [1.263, 7.177, 0.694], [10.161, 3.153, 9.748], [4.515, 8.519, 4.816], [8.112, 3.738, 1.554], [1.353, 4.417, 2.312], [3.262, 8.719, 9.781], [1.537, 4.661, 10.163], [9.468, 11.071, 2.388], [10.482, 8.978, 3.978], [10.015, 1.586, 0.484], [7.936, 2.605, 8.994], [10.359, 0.838, 8.442], [4.754, 0.983, 2.333], [9.529, 3.725, 3.85], [7.08, 10.338, 3.946], [0.834, 10.519, 10.531], [7.831, 2.338, 6.041], [3.598, 6.051, 2.517], [10.383, 5.349, 0.309]], "Ta": [[8.841, 4.493, 9.098], [3.828, 10.467, 10.179], [4.171, 7.199, 8.631], [2.687, 1.088, 2.079], [10.847, 10.774, 0.91], [7.524, 9.985, 10.57], [0.431, 7.832, 2.269], [0.904, 10.115, 4.182], [3.611, 4.37, 6.382], [4.779, 6.859, 1.172], [10.626, 1.125, 6.513], [5.188, 2.304, 3.705], [8.561, 4.055, 5.679], [9.207, 1.367, 9.806], [6.187, 1.522, 9.227], [3.228, 4.238, 2.02], [2.809, 7.72, 5.421], [8.465, 9.486, 7.513], [0.489, 6.188, 10.294]], "Y": [[4.929, 10.047, 3.316], [3.483, 0.948, 6.7], [0.391, 4.832, 4.427], [3.488, 3.492, 9.749], [1.242, 9.651, 8.455], [6.524, 7.451, 5.589], [0.328, 3.365, 0.532], [6.393, 4.182, 0.421], [8.39, 5.611, 2.817], [10.606, 7.067, 7.024], [8.83, 2.035, 2.58]], "Zr": [[8.534, 9.304, 2.959], [6.974, 0.515, 5.705]]}}, "structure_relaxed_by_dft": {"cubic_cell_side_angstrom": 11.073, "positions_angstrom": {"O": [[7.67, 0.103, 8.917], [2.093, 8.049, 3.783], [4.173, 1.518, 9.757], [2.349, 11.062, 4.343], [6.429, 9.885, 6.762], [10.796, 6.515, 3.022], [10.212, 3.139, 6.918], [0.864, 7.742, 8.937], [5.142, 3.274, 2.231], [2.138, 5.911, 5.616], [2.668, 0.083, 8.348], [7.734, 5.052, 10.143], [10.214, 8.847, 1.455], [4.579, 3.167, 5.19], [7.837, 7.518, 3.436], [4.664, 8.34, 1.555], [10.251, 5.569, 5.734], [7.949, 4.87, 7.118], [2.972, 2.331, 3.043], [6.559, 5.942, 1.446], [6.787, 1.699, 3.71], [5.535, 10.686, 10.15], [3.361, 8.1, 6.762], [5.714, 1.365, 7.338], [4.78, 6.818, 10.206], [7.205, 9.593, 1.449], [8.381, 7.841, 6.53], [0.876, 1.348, 1.78], [2.983, 10.841, 0.687], [1.073, 10.084, 2.446], [7.275, 1.458, 10.912], [2.004, 3.379, 5.381], [7.422, 8.681, 9.567], [3.589, 5.541, 7.967], [4.86, 0.501, 5.039], [9.202, 10.61, 10.742], [0.825, 0.499, 6.501], [5.912, 7.324, 7.586], [5.717, 3.382, 9.532], [10.422, 0.662, 4.644], [2.479, 2.967, 0.352], [4.607, 5.805, 5.407], [3.29, 3.021, 7.547], [0.78, 9.065, 6.267], [7.7, 5.007, 4.431], [9.792, 9.141, 8.203], [10.116, 5.902, 8.793], [4.333, 4.698, 0.329], [8.723, 10.916, 6.602], [1.335, 7.354, 0.75], [10.014, 3.256, 9.751], [5.039, 8.136, 4.491], [8.389, 3.623, 1.717], [1.422, 4.386, 2.242], [3.653, 8.947, 9.335], [1.465, 4.96, 10.077], [9.35, 0.032, 2.332], [10.498, 8.984, 4.065], [10.071, 1.623, 0.438], [7.956, 2.559, 8.644], [10.311, 0.83, 8.465], [4.475, 0.449, 2.529], [10.002, 3.661, 3.951], [7.354, 10.23, 4.195], [0.78, 10.484, 10.58], [8.41, 2.152, 5.547], [3.699, 5.789, 2.442], [10.283, 5.618, 0.465]], "Ta": [[8.782, 4.474, 8.833], [3.58, 10.714, 9.978], [4.315, 7.298, 8.41], [2.473, 0.504, 2.386], [10.784, 10.867, 0.996], [7.326, 10.137, 10.721], [0.656, 7.98, 2.387], [0.636, 10.284, 4.843], [3.376, 4.386, 6.194], [4.858, 6.579, 1.054], [10.053, 1.292, 6.541], [4.96, 2.014, 3.703], [8.95, 4.174, 5.586], [9.096, 1.45, 9.825], [6.061, 1.572, 9.159], [3.24, 3.942, 1.806], [3.403, 7.357, 5.083], [7.949, 9.28, 7.726], [0.406, 6.43, 10.278]], "Y": [[5.518, 9.662, 3.033], [3.152, 1.155, 6.447], [0.732, 4.814, 4.274], [3.489, 3.78, 9.57], [0.708, 10.015, 8.435], [6.736, 6.827, 5.39], [0.26, 3.496, 0.541], [6.578, 3.783, 0.512], [8.691, 5.681, 2.373], [10.539, 7.335, 7.063], [8.872, 1.982, 3.076]], "Zr": [[8.71, 9.266, 3.089], [6.86, 0.504, 5.74]]}}, "run_times": ["melt and quench on the learned potential PET-MAD-S 1.6 (with VASP's single points, to correct its pressure), 6 runs (100 to 103 atoms): 3,858 to 5,654 s each on 4 vCPUs (AMD EPYC, Intel Xeon).", "r²SCAN+rVV10 relaxation in VASP, 6 runs (100 to 103 atoms): 362 to 1,692 s each on 16 vCPUs (AMD EPYC, Intel Xeon).", "r²SCAN response to a field in VASP, 4 runs (100 to 103 atoms): 1,050 to 1,926 s each on 16 vCPUs (AMD EPYC, Intel Xeon).", "r²SCAN+rVV10 force constants in VASP, 4 runs (100 to 103 atoms): 564 to 855 s each on 16 vCPUs (AMD EPYC, Intel Xeon).", "r²SCAN+rVV10 elastic constants in VASP, 5 runs (100 to 103 atoms): 796 to 1,437 s each on 16 vCPUs (AMD EPYC, Intel Xeon).", "HSE06 levels in VASP, 4 runs (100 to 103 atoms): 314 to 506 s each on 16 vCPUs (AMD EPYC, Intel Xeon).", "r²SCAN optical spectrum in VASP, 4 runs (100 to 103 atoms): 748 to 1,110 s each on 16 vCPUs (AMD EPYC, Intel Xeon).", "r²SCAN+rVV10 elastic constants in VASP, with no result: 1,263 s on 16 vCPUs (AMD EPYC)."]}